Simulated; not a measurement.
{"formula": "Nb2V2W3", "space_group": "C2/m", "property": "magnetic ground state among collinear orders", "method": {"name": "r²SCAN", "program": "dft", "known_error": "On metals of V to Ni other than oxides and halides in our tests, it told rightly whether a magnet has a net moment or is an antiferromagnet in 82 of 96, made strong magnets' net moments 14% too large on average, and gave moments to 13 of 22 that have no magnetic order. Its competing phases and elements may have used any of our builds. Put on one zero, their energies agreed within 0.13 meV per atom in nine of ten, but about one magnetic run in fifty ended in another state."}, "notes": ["The moments are spins alone, and a site's is that within a sphere whose radius is about 0.4 of its atom's shortest bond.", "A label such as W1 counts that element's sites, in the structure's order.", "The values with spin–orbit coupling rest on a further run, with no atom moved and the spins started along c. All the others leave it out.", "Moments that are too large can reverse the polarisation's sign, as they do in iron.", "In our tests r²SCAN made most magnetic metals' net moments too large, a few by over half. A weak moment can be several times too large, and even a large one may not be real."], "caution": "Some of these results are doubtful; see the notes after them.", "values": {"magnetic_order": "ferromagnetic", "kind_of_order_is_decided_in_this_method": false, "net_moment_μB_per_formula_unit": 0.88, "magnetisation_T": 0.093, "site_moments_μB": {"V": 0.43, "W1": -0.07}, "spin_polarisation_at_fermi_level_percent": -22, "with_spin_orbit": {"sizes_of_spin_moments_μB": {"V": 0.41}, "net_spin_moment_μB_per_formula_unit": 0.85}, "without_it_on_the_same_k_points": {"sizes_of_spin_moments_μB": {"V": 0.41}, "net_spin_moment_μB_per_formula_unit": 0.84}, "list_of_orders": [{"order": "parallel spins", "energy_meV_per_magnetic_atom": 0}, {"order": "spins opposed in none of the V–V pairs at 2.63 Å, 2/3 at 4.43 Å and half at 7.01 Å (0.2 μB on V)", "energy_meV_per_magnetic_atom": 4.8}, {"order": "spins opposed in none of the V–V pairs at 2.63 Å, none at 4.43 Å and all at 7.01 Å", "energy_meV_per_magnetic_atom": 4.9}, {"order": "spins opposed in all of the V–V pairs at 2.63 Å, 2/3 at 4.43 Å and half at 7.01 Å (0.2 μB on V)", "energy_meV_per_magnetic_atom": 5.7}]}, "structure": {"cell": {"a": 18.168, "b": 4.433, "c": 2.75, "beta": 95.54}, "sites": [["Nb", "4i", 0.1399, 0, 0.4241], ["V", "4i", 0.4321, 0, 0.2855], ["W", "2a", 0, 0, 0], ["W", "4i", 0.2866, 0, 0.8606]], "relaxed_in": "r²SCAN", "starting_structure": "a calculated one from the Alexandria database"}, "ground_state": {"method": "r²SCAN", "program": "dft", "energy_above_hull_meV_per_atom": 68}, "notes_on_the_results": {"notes": ["By their coarse meshes of k-points, the list's energies can be several meV off.", "The polarisation is averaged over about 0.1 eV, and is negative since it favours the minority spin.", "The magnetic order is undecided, since the lowest states are too close to rank with confidence. One of them has opposed spins and no net moment, and the values are for another. DFT often gives a metal weak moments that the real one lacks, so this one's may not be real.", "This is the lowest state found from 13 collinear starts. The list's distances and energies, per V, are from rougher runs with fewer k-points, on the structure relaxed from parallel spins. With the two compared states relaxed and with the full k-points, the best other state lies 3.5 meV per V higher. The list leaves out the state without moments, which lies at +8.7."]}}